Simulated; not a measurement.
{"formula": "Ba2PuO5(OH)", "space_group": "P1", "property": "effective masses", "method": {"name": "r²SCAN without spin–orbit coupling or phonons, as the bare bands' conductivity masses, averaged over each edge's carriers at 300 K", "program": "The DFT code and BoltzTraP2 26.3.1"}, "notes": ["A carrier's mass is the harmonic mean over directions.", "The distance to the next band is the least at one k-point, among the states within 0.1 eV of the edge.", "A density-of-states mass is that of one band with both spins which would hold as many carriers.", "The moments are held in their order, which a real crystal may have lost at 300 K. Another order, even of nearly the same energy, can halve or double a heavy mass.", "Values are capped at 50 mₑ. A heavier mass is only rough, and the interpolation's noise can make it far too light.", "In reality an actinide's 5f bands are much changed by spin–orbit coupling and by correlation, which are left out, so the figures for any edge that is made of them are only a rough guide.", "Coordinates of k are in the reciprocal axes of the conventional cell.", "The remaining notes are on the crystal's structure and ground state.", "A partly filled 5f shell has several states in r²SCAN, and a calculation can end in one that is up to 0.1 eV per atom above the lowest, with another gap and another ranking of the magnetic orders.", "r²SCAN puts the filled 5f levels of plutonium too high and the empty ones too low, so the real gap may be much wider than r²SCAN's, as it was by 1.5 to 2 eV in our tests of three dioxides.", "With spin–orbit coupling a gap in r²SCAN is usually too narrow, so it needn't be nearer the real one than the gap without.", "r²SCAN can choose the wrong magnetic order, or give one to a crystal that really has none."], "caution": "Some of these results are doubtful; see the notes after them.", "values": {"electron_mass_mₑ": 27, "electron_masses_by_direction_mₑ": {"at 6° from a": 12, "at 10° from the normal to the ac plane": 46, "at 10° from the normal to the ab plane": "over 50"}, "electron_density_of_states_mass_mₑ": 14, "effective_density_of_conduction_states_at_300_K_per_cm3": 1.3e+21, "conduction_bottom_at": "zone-boundary point k = (−0.5, 0.5, 0.5)", "distance_to_the_next_conduction_band_of_its_spin_eV": 0.01, "distance_to_the_conduction_bottom_of_the_other_spin_eV": 0.1, "hole_mass_mₑ": 5.6, "hole_masses_by_direction_mₑ": {"at 14° from [1−10]": 2.7, "at 13° from [110]": 8.2, "at 10° from the normal to the ab plane": 23}, "hole_density_of_states_mass_mₑ": 4.9, "effective_density_of_valence_states_at_300_K_per_cm3": 2.7e+20, "valence_top_at": "zone-boundary point k = (0.5, −0.5, 0)", "distance_to_the_next_valence_band_of_its_spin_eV": 0.15, "distance_to_the_valence_top_of_the_other_spin_eV": 0.13}, "structure": {"cell": {"a": 5.684, "b": 5.945, "c": 6.333, "alpha": 92, "beta": 118.4, "gamma": 116.12}, "sites": [["Ba", "1a", 0, 0, 0], ["Ba", "1a", -0.0027, 0.5401, 0.4775], ["Pu", "1a", 0.4974, 0.2686, 0.7345], ["O", "1a", 0.0124, 0.5298, 0.0658], ["O", "1a", 0.0517, 0.0446, 0.4342], ["O", "1a", 0.3892, 0.4237, 0.9218], ["O", "1a", 0.4319, 0.9847, 0.8873], ["O", "1a", 0.5698, 0.5543, 0.5875], ["O", "1a", 0.6281, 0.1283, 0.5676], ["H", "1a", 0.1903, 0.5656, 0.056]], "relaxed_in": "r²SCAN", "starting_structure": "a calculated one from the Alexandria database"}, "ground_state": {"method": "r²SCAN", "program": "dft", "energy_above_hull_meV_per_atom": 25, "magnetic_order": "ferromagnetic", "kind_of_order_is_decided_in_this_method": false}, "notes_on_the_results": {"notes": ["Electrons, whose edge lies at the zone-boundary point k = (−0.5, 0.5, 0.5): 12.2 mₑ at 6° from a, 46.3 at 10° from the normal to the ac plane and 120 at 10° from the normal to the ab plane, with a harmonic mean of 26.9. Their density-of-states mass, that of one band with both spins which would hold as many carriers as all their valleys do, is 14.2 mₑ. At the edge's own wavevector, the next band of its spin lies 0.15 eV higher. Among the states within 0.1 eV of the edge, that vertical distance falls to about 0.01 eV. The other spin's edge lies about 0.10 eV higher.", "HSE06 puts the conduction bottom at zone-boundary point k = (0.5, 0, −0.5), so the electrons' masses may differ from these.", "The remaining notes are on the crystal's structure and ground state.", "The ground state's moments on plutonium are the spins alone, without the orbital moments that spin–orbit coupling brings. The real moments on plutonium, and their order, may be quite different, or they may vanish.", "The magnetic order is undecided, since the lowest states are too close to rank with confidence.", "The gap depends on the order: in r²SCAN and on the same k-points, another state, with opposed spins and no net moment, has a gap that is 0.09 eV wider."], "on_the_method": {"known_error": "We have no test on magnets or on bands as narrow as its electrons' and holes', whose masses depend strongly on the functional, and whose real carriers often hop as small polarons."}}, "run_times": {"this_property": ["r²SCAN single point with band energies, 4 runs (10 atoms, 252 k-points, spin-polarised): from 79 s (bands at 311 k-points) to 1.8 min (bands at 320 k-points) on 16 vCPUs (Intel Xeon), summing to 6.2 min.", "BoltzTraP2, band interpolation and Boltzmann transport (10 atoms, 12 bands, 468 irreducible k-points): 12 s on 4 vCPUs (AMD EPYC).", "Together these used 99 vCPU-minutes."]}}